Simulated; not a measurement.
{"formula": "NaCuScCl6", "space_group": "C2", "property": "effective masses", "method": {"name": "r²SCAN without spin–orbit coupling or phonons, as the bare bands' conductivity masses, averaged over each edge's carriers at 300 K", "program": "The DFT code and BoltzTraP2 26.3.1"}, "notes": ["A carrier's mass is the harmonic mean over directions.", "The distance to the next band is the least at one k-point, among the states within 0.1 eV of the edge.", "The moments are held in their order, which a real crystal may have lost at 300 K. Another order, even of nearly the same energy, can halve or double a heavy mass.", "Values are capped at 50 mₑ. A heavier mass is only rough, and the interpolation's noise can make it far too light.", "The remaining notes are on the crystal's structure and ground state.", "r²SCAN can choose the wrong magnetic order, or give one to a crystal that really has none."], "caution": "Some of these results are doubtful; see the notes after them.", "structure": {"cell": {"a": 6.591, "b": 10.597, "c": 6.195, "beta": 93.69}, "sites": [["Na", "2a", 0, 0, 0], ["Cu", "2b", 0, 0.3272, 0.5], ["Sc", "2b", 0, 0.6706, 0.5], ["Cl", "4c", 0.1307, 0.4851, 0.7274], ["Cl", "4c", 0.1698, 0.8146, 0.7519], ["Cl", "4c", 0.1767, 0.1742, 0.7041]], "relaxed_in": "r²SCAN", "starting_structure": "a calculated one from the Alexandria database"}, "values": {"electron_mass_mₑ": 28, "electron_masses_by_direction_mₑ": {"along b": 9.8, "at 4° from the normal to the ab plane": "over 50", "at 4° from a": "over 50"}, "electron_density_of_states_mass_mₑ": 18, "effective_density_of_conduction_states_at_300_K_per_cm3": 1.9e+21, "distance_to_the_next_conduction_band_of_its_spin_eV": 2.58, "hole_mass_mₑ": 5.1, "hole_masses_by_direction_mₑ": {"along [10−1]": 1.7, "at 4° from [101]": "over 50", "along b": "over 50"}, "hole_density_of_states_mass_mₑ": 10, "effective_density_of_valence_states_at_300_K_per_cm3": 8.4e+20, "distance_to_the_next_valence_band_of_its_spin_eV": 0.22}, "ground_state": {"method": "r²SCAN", "program": "dft", "energy_above_hull_meV_per_atom": 25, "magnetic_order": "antiferromagnetic", "kind_of_order_is_decided_in_this_method": false}, "notes_on_the_results": {"notes": ["Electrons: 9.82 mₑ along b, 170 at 4° from the normal to the ab plane and 870 at 4° from a, with a harmonic mean of 27.5. Their density-of-states mass, with all bands and valleys, is 17.8 mₑ. At the edge's own wavevector, the next band of its spin lies 2.72 eV higher. Among the states within 0.1 eV of the edge, that vertical distance falls to about 2.58 eV.", "Holes: 1.72 mₑ along [10−1], 150 at 4° from [101] and 180 along b, with a harmonic mean of 5.07. Their density-of-states mass, with all bands and valleys, is 10.4 mₑ. At the edge's own wavevector, the next band of its spin lies 0.37 eV lower. Among the states within 0.1 eV of the edge, that vertical distance falls to about 0.22 eV.", "The gap of these bands, 1.02 eV, is well under HSE06's, 2.96, but HSE06 can overstate the gaps of such compounds, so either may be the nearer.", "The magnetic cell is twice as large as the crystal's primitive cell. That folds the bands, so the next band can be the same one, brought from another wavevector.", "The remaining notes are on the crystal's structure and ground state.", "The crystal's relaxation began in space group P312 with 9 atoms in the primitive cell, and didn't keep that symmetry.", "The magnetic order is undecided, since the lowest states are too close to rank with confidence.", "The gap depends on the order: in r²SCAN and on the same k-points, another state, with a net moment of 1.0 μB per formula unit, has a gap that is 0.07 eV narrower.", "Without a U, the gap in r²SCAN of a compound with moments on an open d shell can be several times too narrow."], "on_the_method": {"known_error": "We have no test on magnets or on bands as narrow as its electrons' and holes', whose masses depend strongly on the functional, and whose real carriers often hop as small polarons."}}, "run_times": {"this_property": ["r²SCAN single point with band energies, 6 runs (18 atoms, 90 k-points, spin-polarised): from 25 s (bands at 2 k-points) to 3.3 min (bands at 320 k-points) on 16 vCPUs (Intel Xeon), summing to 9.8 min.", "BoltzTraP2, band interpolation and Boltzmann transport (18 atoms, 8 bands, 550 irreducible k-points): 5 s on 4 vCPUs (Intel Xeon).", "Together these used 2.6 vCPU-hours."]}}